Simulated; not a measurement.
{"formula": "C15H15N3O5Zn", "space_group": "P-1", "property": "orbital make-up of the electronic states", "method": {"name": "r²SCAN+rVV10, with Löwdin's projections of the states", "program": "our DFT code", "known_error": "In our tests on 61 crystals, our DFT code and VASP agreed within 0.05 eV on a centre and 1 point on a share nine times in ten, but another choice of orbitals often changes a share by 10 to 60% of itself, and typically moves a centre by 0.1 eV, or by 0.3 for an early metal's d and 0.7 for a metal's p."}, "notes": ["Our DFT code projects the states on free atoms' orbitals, made orthogonal by Löwdin's method, and our own script averages over energy, so counts and shares are approximate.", "A shell's centre is the mean energy of the middle 80% of its filled states, over all its element's atoms, and its marks are the means around their 10% and 90% points. Its count includes its share of the bonds, so a formally empty shell has one too.", "In our tests against measurement (in arXiv:1505.05245 and arXiv:2007.11150), r²SCAN put the d states of Zn and Cd 1.6 to 3.2 eV too high.", "Energies are from the valence-band top, and states are counted down to −12 eV, or −17 for Zn 3d. A shell may have gaps between its marks, so its centre is a mean and needn't be a level. Weight in a distant band can pull a mark far out, and the centre too.", "The shares of the highest filled and the lowest empty state are means over any states that are degenerate with them. Those within 0.3 eV can differ, since a flatter band nearby can outweigh that state.", "The rest of the states lies in shells that aren't named, such as most elements' outer s, or in no orbital, as between the atoms. Most metals' empty p shells aren't projected on, so their neighbours' counts and shares take in part of that weight.", "The remaining notes are on the crystal's structure and ground state.", "The gap in r²SCAN+rVV10 is typically 20 to 30% too narrow, by our tests."], "caution": "Some of these results are doubtful; see the notes after them.", "values": {"filled_shells": {"N 2p": {"electrons_per_atom": 3.7, "centre_eV": -4.89, "lower_mark_eV": -10.2, "upper_mark_eV": -0.9}, "H 1s": {"electrons_per_atom": 0.7, "centre_eV": -5.47, "lower_mark_eV": -9.4, "upper_mark_eV": -3.1}, "Zn 3d": {"electrons_per_atom": 10.0, "centre_eV": -4.08, "lower_mark_eV": -5.5, "upper_mark_eV": -2.5}, "C 2p": {"electrons_per_atom": 2.6, "centre_eV": -5.01, "lower_mark_eV": -9.3, "upper_mark_eV": -1.4}, "O 2p": {"electrons_per_atom": 4.8, "centre_eV": -2.96, "lower_mark_eV": -7.1, "upper_mark_eV": -0.4}}, "shares_within_0.3_eV_of_the_valence_band_top_percent": {"O 2p": 35, "C 2p": 31, "N 2p": 22, "Zn 3d": 6, "H 1s": 2, "the rest": 5}, "shares_within_0.3_eV_of_the_conduction_band_bottom_percent": {"C 2p": 77, "O 2p": 11, "N 2p": 9, "the rest": 4}, "shares_of_the_highest_filled_state_percent": {"O 2p": 31, "N 2p": 27, "C 2p": 19, "Zn 3d": 12, "H 1s": 3, "the rest": 8}, "shares_of_the_lowest_empty_state_percent": {"C 2p": 76, "O 2p": 12, "N 2p": 8, "the rest": 3}}, "structure": {"cell": {"a": 7.419, "b": 8.636, "c": 11.591, "alpha": 85.49, "beta": 76.24, "gamma": 84.93}, "sites": [["N", "2i", 0.0109, 0.4918, 0.238], ["N", "2i", 0.2265, 0.7062, 0.4087], ["N", "2i", 0.4382, 0.3732, 0.867], ["H", "2i", 0.0262, 0.8142, 0.0556], ["H", "2i", 0.0451, 0.8979, 0.455], ["H", "2i", 0.1371, 0.2953, 0.7446], ["H", "2i", 0.1706, 0.2853, 0.205], ["H", "2i", 0.128, 0.952, 0.8488], ["H", "2i", 0.1545, 0.0479, 0.2634], ["H", "2i", 0.3196, 1.0198, 0.7429], ["H", "2i", 0.2643, 0.6454, 0.9249], ["H", "2i", 0.2881, 0.0704, 0.5511], ["H", "2i", 0.3601, 0.892, 0.8631], ["H", "2i", 0.4019, 0.4814, 0.8333], ["H", "2i", 0.4056, 0.1116, 0.4031], ["H", "2i", 0.4185, 0.525, 0.3482], ["H", "2i", 0.405, 0.9268, 0.1053], ["H", "2i", 0.4964, 0.169, 0.522], ["Zn", "2i", 0.1223, 0.6072, 0.5851], ["C", "2i", 0.0299, 0.3638, 0.8037], ["C", "2i", 0.0602, 0.6953, 0.0849], ["C", "2i", 0.139, 0.4006, 0.1681], ["C", "2i", 0.1541, 0.8497, 0.3847], ["C", "2i", 0.1926, 0.6005, 0.0121], ["C", "2i", 0.2308, 0.448, 0.0531], ["C", "2i", 0.2165, 0.9318, 0.2775], ["C", "2i", 0.2542, 0.307, 0.4915], ["C", "2i", 0.2679, 0.7833, 0.7266], ["C", "2i", 0.2704, 0.919, 0.8012], ["C", "2i", 0.3616, 0.3292, 0.9828], ["C", "2i", 0.3606, 0.6398, 0.3259], ["C", "2i", 0.3711, 0.1561, 0.4916], ["C", "2i", 0.3555, 0.8645, 0.1896], ["C", "2i", 0.4281, 0.7135, 0.2135], ["O", "2i", 0.1401, 0.3221, 0.4261], ["O", "2i", 0.16, 0.8036, 0.655], ["O", "2i", 0.276, 0.4084, 0.5594], ["O", "2i", 0.3657, 0.6602, 0.7375], ["O", "2i", 0.3931, 0.1999, 0.029]], "relaxed_in": "r²SCAN+rVV10", "starting_structure": "a measured one from the Crystallography Open Database"}, "ground_state": {"method": "r²SCAN+rVV10", "program": "our DFT code", "energy_above_hull_meV_per_atom": 171, "magnetic_order": "none"}, "notes_on_the_results": {"notes": ["What a shell has below the lowest energy that is counted, as in the 2s bands of N, O and F, is left out, so its count can be short. That limit may run through a band here, so the marks and centres of N 2p may depend on it.", "The remaining notes are on the crystal's structure and ground state.", "The crystal's relaxation moved far from the starting structure.", "Its volume ends 7% smaller and its cell's a ends 7% shorter than in the measured structure from which it began. The calculation leaves out thermal and zero-point expansion."]}, "run_times": {"this_property": ["Our DFT code, r²SCAN+rVV10 single point with density of states (78 atoms, 36 k-points, 280-point k-mesh for the density of states): 3.4 min on 16 vCPUs (AMD EPYC)."]}}